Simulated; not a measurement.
{"formula": "BaPdGeSi2", "space_group": "I4mm", "property": "Bader charges", "method": {"name": "r²SCAN, with Bader's analysis of the density", "program": "our DFT code", "known_error": "In our tests on over 100 crystals, our DFT code's and VASP's mean charges of an element differed by 0.01 e in the median, and by about 0.3 e at most, in perchlorates, where our DFT code's match a calculation with all the electrons."}, "notes": ["A Bader charge is not an oxidation state: in a salt it's usually smaller, and in an alloy it also counts how the atoms share the space.", "Our own script averages the atoms' charges, and gives any maximum of the density on a bond between two like atoms of a non-metal or metalloid to those atoms.", "Electrons between the atoms, as in an electride, count as an atom's unless the density has a maximum there."], "values": {"mean_charges_e": {"Ba": 1.24, "Pd": -0.93, "Ge": -0.47, "Si": 0.08}, "mean_basin_volumes_Å3": {"Ba": 24.1, "Pd": 21.7, "Ge": 21.6, "Si": 17.9}}, "structure": {"cell": {"a": 4.454, "c": 10.417}, "sites": [["Ba", "2a", 0, 0, 0], ["Pd", "2a", 0, 0, 0.3463], ["Ge", "2a", 0, 0, 0.6101], ["Si", "4b", 0, 0.5, 0.2468]], "relaxed_in": "r²SCAN", "starting_structure": "a calculated one from the Open Quantum Materials Database"}, "ground_state": {"method": "r²SCAN", "program": "our DFT code", "energy_above_hull_meV_per_atom": 54, "magnetic_order": "none"}, "run_times": {"this_property": ["Our DFT code, r²SCAN single point with Bader charges (5 atoms, 864 k-points): 20 s on 4 vCPUs (AMD EPYC)."]}}